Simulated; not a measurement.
{"material": "amorphous Si₅₄Y₂₆Mg₂₀ oxide", "family": "silicate glasses and oxynitrides", "design": {"base": "Si", "second": "Mg", "second_percent": 20, "third": "Y", "third_percent": 26, "fourth": null, "fourth_percent": 0, "nitrogen": 0}, "nominal_atomic_percent": {"Mg": 7.49, "O": 62.55, "Si": 20.22, "Y": 9.74}, "method": "The learned potential PET-MAD-S 1.6 cooled 6 melts of about 102 atoms (starting temperature 3700 to 4300 K) at 82 to 95 K/ps, with its pressure corrected to DFT's, to 45% of their starting temperature, and then to 300 K in a few ps. r²SCAN+rVV10 then relaxed each glass's atoms and volume at 0 K. Springs kept the hot anions from pairing. So fast a quench leaves more disorder than a real glass has, and the composition may really crystallise or unmix. VASP then calculated the cells in r²SCAN+rVV10 at one k-point, without spin. A cell counts as relaxed if no force is over 0.15 eV/Å. A learned potential proposes how the ions follow a strain or a field, and directions in which it slides are pinned. That can leave one cell's modulus a fifth too high. The moduli are Voigt's averages, an upper bound. Neighbours are counted within 1.32 times the cation's usual distance to its three nearest anions, and their means are over the cations. The mean bond length averages each kind of bond's median. The formation energy is from the elements' crystals and molecules, whose runs had their own cutoff and k-meshes, with no correction. The electrons' responses are plain r²SCAN's. The spectrum is of independent electrons on a finer mesh, with the empty bands raised by HSE06's shift. Tauc's line is fitted where α is 30,000 to 200,000 per cm, and no gap is given where it ends well below the cells' lowest transitions. The index is at 633 nm, from ε∞ in a finite field, with that spectrum's dispersion.", "check_against_measurements": {"summary": "Against measurements on dense films and bulk glasses of oxides and oxynitrides, this method's mean error, and its root-mean-square error in a change, were: density 1% low and 5% (45 cases); Young's modulus 18% low and 21% (29 cases); index 1% high and 3% (34 cases); dielectric constant κ 3% low and 37% (76 cases); Tauc gap 13% low and 23% (31 cases, and 1 with no value). Over amorphous materials of all sorts, they were 1% high and 2% for 50 bond lengths, and 1% high and 13% for 53 coordination numbers. No formation energy or thermal conductivity was compared.", "properties": {"density": {"bar": "met", "least_change_taken_as_resolved": "12%"}, "Young's modulus": {"bar": "missed, with an error in a change of 21% (23% among films), against a bar of 11% and 64% for predicting no change", "least_change_taken_as_resolved": "26%"}, "refractive index": {"bar": "missed, with an error in a change of 4.1% among films, against a bar of 3.5% and 19% for predicting no change", "least_change_taken_as_resolved": "7%"}, "dielectric constant κ": {"bar": "missed, with an error in a change of 37% (45% among films), against a bar of 15% and 90% for predicting no change", "least_change_taken_as_resolved": "57%"}, "Tauc gap": {"bar": "missed, with an error in a change of 23%, against a bar of 9% and 39% for predicting no change", "least_change_taken_as_resolved": "26%"}, "mean bond length": {"bar": "missed, with an error in a change of 2.7% among films, against a bar of 2% and 22% for predicting no change", "least_change_taken_as_resolved": "4%"}, "mean coordination number": {"bar": "missed, with an error in a change of 13% (15% among films), against a bar of 10% and 69% for predicting no change", "least_change_taken_as_resolved": "17%"}}}, "density_g_per_cm3": {"mean": 3.321, "standard_error": 0.028, "cells": 6}, "youngs_modulus_gpa": {"mean": 90.883, "standard_error": 1.52, "cells": 6}, "refractive_index": {"mean": 1.662, "standard_error": 0.006, "cells": 4}, "static_dielectric_constant": {"mean": 8.216, "standard_error": 0.296, "cells": 4}, "tauc_gap_ev": {"mean": 6.401, "standard_error": 0.047, "cells": 4}, "mean_coordination": {"mean": 4.791, "standard_error": 0.034, "cells": 6}, "mean_bond_length_angstrom": {"mean": 1.947, "standard_error": 0.007, "cells": 6}, "formation_energy_ev_per_atom": {"mean": -3.223, "standard_error": 0.004, "cells": 6}, "reuss_lower_bound_on_youngs_modulus_gpa": 84.219, "neighbours": {"Mg": {"O": {"number": 4.804, "median_distance_angstrom": 2.024}}, "O": {"Mg": {"number": 0.576, "median_distance_angstrom": 2.024}, "Si": {"number": 1.292, "median_distance_angstrom": 1.628}, "Y": {"number": 1.003, "median_distance_angstrom": 2.315}}, "Si": {"O": {"number": 4.0, "median_distance_angstrom": 1.628}}, "Y": {"O": {"number": 6.417, "median_distance_angstrom": 2.315}}}, "spectrum": {"note": "Near and below the gap it includes the defect states that so fast a quench leaves.", "photon_energy_ev": [5.4, 5.9, 6.4, 6.9, 7.4, 7.9, 8.4, 8.9, 9.4], "epsilon_2": [0.0, 0.005, 0.044, 0.146, 0.379, 0.829, 1.433, 1.923, 2.33]}, "notes_on_the_results": {"remarks": ["HSE06's highest filled and lowest empty levels at Γ, which may be a defect's, lie 5.72, 5.57, 5.70, 5.63 eV apart in the cells. It puts the six levels on each side of the gap 1.17 eV further apart, on average, than r²SCAN does.", "Tauc's line is fitted to the cells' mean r²SCAN spectrum of independent electrons, raised by that much, where α is 30,000 to 200,000 cm⁻¹. α first reaches 10,000 cm⁻¹ at 6.55 eV and 100,000 cm⁻¹ at 7.60 eV.", "The cells' own indices are 1.678, 1.661, 1.648, 1.661, and those cells' mean density is 3.319 g/cm³."]}, "run_times": ["melt and quench on the learned potential PET-MAD-S 1.6 (with VASP's single points, to correct its pressure), 6 runs (99 to 104 atoms): 5,531 to 14,059 s each on 4 vCPUs (AMD EPYC).", "r²SCAN+rVV10 relaxation in VASP, 6 runs (99 to 104 atoms): 441 to 706 s each on 16 vCPUs (AMD EPYC, Intel Xeon).", "r²SCAN response to a field in VASP, 4 runs (99 to 104 atoms): 1,438 to 1,823 s each on 16 vCPUs (AMD EPYC).", "r²SCAN+rVV10 force constants in VASP, 4 runs (99 to 104 atoms): 490 to 1,297 s each on 16 vCPUs (AMD EPYC, Intel Xeon).", "r²SCAN+rVV10 elastic constants in VASP, 6 runs (99 to 104 atoms): 788 to 1,191 s each on 16 vCPUs (AMD EPYC, Intel Xeon).", "HSE06 levels in VASP, 4 runs (99 to 104 atoms): 170 to 286 s each on 16 vCPUs (AMD EPYC).", "r²SCAN optical spectrum in VASP, 4 runs (99 to 104 atoms): 495 to 800 s each on 16 vCPUs (AMD EPYC)."]}